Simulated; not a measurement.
{"formula": "La2AgP2O", "space_group": "C2/m", "property": "point defect", "of": {"defect": "N on O's site"}, "method": {"name": "HSE06 supercell at one k-point, with the atoms held where r²SCAN left them after a search in PBEsol, and corrected for its size", "program": "VASP 6.6.1, with our DFT code for the band gap and the permittivities, and pydefect 0.10.1 for the correction"}, "notes": ["Only the nearest neighbours are listed, so longer bonds may be left out.", "A shallow level's depth isn't the hybrid's own, since the model takes its mass and permittivity from the study in r²SCAN.", "The remaining notes are on the crystal's structure and ground state.", "r²SCAN puts Cu's and Ag's filled d levels too high, so such a compound's gap is typically 0.6 to 1.1 eV too narrow, and can close."], "caution": "Some of these results are doubtful; see the notes after them.", "structure": {"cell": {"a": 15.312, "b": 4.34, "c": 10.157, "beta": 131.01}, "sites": [["La", "4i", 0.1339, 0, 0.3119], ["La", "4i", 0.1726, 0, 0.7307], ["Ag", "4i", 0.4109, 0, 0.1223], ["P", "4i", 0.1517, 0, 0.0312], ["P", "4i", 0.454, 0, 0.55], ["O", "4i", 0.278, 0, 0.6286]], "relaxed_in": "r²SCAN", "starting_structure": "a calculated one, made by putting other elements into a structure from the Materials Project or the Crystallography Open Database and relaxing it with the learned potential PET-OMat"}, "values": {"host_band_gap_eV": 0.58, "stable_charges": [0, -1], "transition_levels": [{"charges": "0/-1", "above_valence_band_eV": 0.01, "below_conduction_band_eV": 0.56, "kind": "shallow acceptor"}]}, "ground_state": {"method": "r²SCAN", "program": "our DFT code", "energy_above_hull_meV_per_atom": 6, "magnetic_order": "none"}, "notes_on_the_results": {"notes": ["Charges from +1 to −1 were calculated, in a supercell of 48 atoms whose images lie 10.0 Å apart. There, at one mean-value k-point, away from Γ, VASP relaxed ten defect structures with PBEsol, and then, with r²SCAN, the best at each charge that the defect held. A relaxation stops, often at its first step in the second functional, once it is predicted to gain under 4 meV more in the first or 8 meV in the second, and that gain is counted. One that runs out of steps may have up to 50 meV left. The size correction (after Kumagai and Oba) uses a static permittivity of 23 to 30 by axis, from our DFT code's perturbation theory with r²SCAN. That functional gives this crystal a direct gap of only 0.41 eV, so the permittivity is a rough one, from a coarse k-mesh that avoids the points of high symmetry.", "VASP then ran HSE06 on two of the defect's structures and on the perfect cell, with the atoms held. Those are the states that were stable in r²SCAN or might become so, and the hybrid hasn't tested any other charge. The valence-band top is the perfect cell's highest level, moved by r²SCAN's step from its k-point to the true top, and the gap of 0.6 eV is HSE06's by our DFT code.", "As the Fermi level rises through the gap, the defect's charge goes from 0 to −1. (0/−1) is shallow: no deeper state of its hole was found, and a hydrogen-like model with a calculated band mass of 0.6 free-electron masses binds it by roughly 0.013 eV. No positive state was found to be stable in the gap.", "Counting from the valence-band top, the study from r²SCAN's energies, in the same gap, has (0/−1) shallow, about 0.013 eV from the valence-band top by a hydrogen-like model.", "At a charge of −1, it has 4 La at 2.36 to 2.39 Å, where O had 4 La at 2.42 Å.", "In HSE06 some of the charge is in a band at a charge of 0, so that state is left out.", "Much of the conduction-band bottom lies on La, whose 4f levels r²SCAN misplaces, so the defect's levels are less sure than usual.", "These further numbers aren't settled. A state at a charge of 0 isn't counted, since some of the charge is in a band. If it is counted, then by HSE06's own states, at 0 and −1, (0/−1) lies 0.23 eV inside the valence band. The energy of so spread a hole depends on the cell. At its one k-point, the perfect crystal's highest filled level lies 0.50 eV below the valence-band top, and the hole gains up to 0.13 eV by exchange with itself."], "on_the_method": {"known_error": "Only two deep acceptors' levels were checked, which were 0.06 and 0.13 eV deeper than measured."}}, "run_times": {"this_property": ["Our DFT code, r²SCAN single point (12 atoms, 40 k-points): 7 s on 4 vCPUs (Intel Xeon).", "Our DFT code, HSE06 single point with band energies (12 atoms, 72 k-points, bands at 3 k-points): 4.6 min on 16 vCPUs (Intel Xeon).", "Our DFT code, HSE06 single point (12 atoms, 72 k-points): 2.4 min on 16 vCPUs (Intel Xeon).", "Our DFT code, r²SCAN single point with band energies (12 atoms, 81 k-points, bands at 4 k-points): 13 s on 4 vCPUs (Intel Xeon).", "Our DFT code, r²SCAN DFPT permittivity and Born charges with their ground state (12 atoms, 45 k-points): 2.1 min on 16 vCPUs (Intel Xeon).", "Our DFT code, r²SCAN DFPT Γ-point phonons with their ground state (12 atoms, 45 k-points): 9.3 min on 16 vCPUs (Intel Xeon).", "pydefect, finite-size charge corrections, 10 runs: 2 to 3 s each on 4 vCPUs, summing to 25 s.", "Its runs, timed or not, include those on the perfect crystal, and the semilocal search for the defect's structures."]}}